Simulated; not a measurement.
{"formula": "EuMgH4", "space_group": "Cmc2_1", "property": "relaxed structure and formation energy", "method": {"name": "r²SCAN", "program": "dft", "known_error": "On compounds other than oxides and halides in our tests, it missed measured formation enthalpies by 0.06 eV per atom and volumes by 1.6% on average. Its competing phases and elements may have used any of our builds. Put on one zero, their energies agreed within 0.13 meV per atom in nine of ten, but about one magnetic run in fifty ended in another state."}, "notes": ["A learned potential took the relaxation's first steps, and DFT finished it. No distortion of lower symmetry was looked for, except any that an order of spins or orbitals brings, so the crystal may be unstable against one.", "The hull is built from a list of measured and predicted phases of these elements, in the same method. Most of those were relaxed by a learned potential and then loosely by DFT, which in a few left the potential's cell as it was.", "The formation energy leaves out zero-point energy, which matters with so much hydrogen.", "A label such as H1 counts that element's sites, in the structure's order.", "The formation energy is relative to distorted bcc Eu (antiferromagnetic in r²SCAN), hcp Mg and H₂ molecules.", "r²SCAN can make the volume of a compound of divalent Eu 5% too small.", "r²SCAN can choose the wrong magnetic order, or give one to a crystal that really has none."], "caution": "Some of these results are doubtful; see the notes after them.", "values": {"formation_energy_eV_per_atom": -0.488, "energy_above_hull_meV_per_atom": 0, "cohesive_energy_eV_per_atom": 2.69, "band_gap_eV": 0.25, "gap_is_direct": false, "least_direct_gap_eV": 0.46, "density_g_per_cm3": 4.27, "volume_Å3_per_atom": 11.69, "magnetic_order": "ferromagnetic", "kind_of_order_is_decided_in_this_method": true, "net_moment_μB_per_formula_unit": 7.0, "dimensions_of_bonding": 3, "is_polar": true, "nearest_neighbours_Å": {"Mg–H": 1.87, "Eu–H": 2.36}, "neighbours": {"Eu": "10 H at 2.36 to 2.93 Å", "Mg": "6 H at 1.87 to 2.02 Å [MgH₆ octahedron, angles 69 to 101°]", "H1": "2 Mg at 1.96 Å (161° apart) and 2 Eu at 2.49 and 2.93 Å", "H2": "1 Mg at 1.92 Å and 3 Eu (1 at 2.36 and 2 at 2.46 Å)", "H3": "1 Mg at 1.90 Å and 3 Eu (2 at 2.46 and 1 at 2.68 Å)", "H4": "2 Mg at 1.87 and 2.02 Å (131° apart) and 2 Eu at 2.45 Å"}, "shortest_distances_of_other_pairs_Å": {"Eu–Mg": 3.28, "Mg–Mg": 3.53, "Eu–Eu": 3.86}, "lowest_mixture_of_other_formulas": [{"formula": "Eu4Mg3H14", "space_group": "P-62m", "share_of_atoms": 0.7, "formation_energy_eV_per_atom": -0.513, "structure_is_by_analogy": true}, {"formula": "EuMg2H6", "space_group": "P4/mmm", "share_of_atoms": 0.3, "formation_energy_eV_per_atom": -0.418, "structure_is_from": "the Materials Project"}], "energy_above_that_mixture_meV_per_atom": -4}, "structure": {"cell": {"a": 3.863, "b": 13.105, "c": 5.542}, "sites": [["Eu", "4a", 0, 0.1516, 0], ["Mg", "4a", 0, 0.4163, 0.0505], ["H", "4a", 0, 0.068, 0.5965], ["H", "4a", 0, 0.2971, 0.2522], ["H", "4a", 0, 0.3322, 0.7725], ["H", "4a", 0, 0.4555, 0.4028]], "relaxed_in": "r²SCAN", "before_relaxation": {"source": "a calculated one from the Materials Project", "space_group": "Cmc2_1", "cell": {"a": 3.86, "b": 13.135, "c": 5.566}, "sites": [["Eu", "4a", 0, 0.1516, 0], ["Mg", "4a", 0, 0.417, 0.0514], ["H", "4a", 0, 0.0669, 0.5992], ["H", "4a", 0, 0.2974, 0.2511], ["H", "4a", 0, 0.3336, 0.7732], ["H", "4a", 0, 0.4551, 0.4039]]}}, "notes_on_the_results": {"notes": ["Through its 10 H, Eu shares faces with 2 Eu and 2 Mg, edges with 4 Eu and 3 Mg, and corners with 2 Eu and 2 Mg. Through its 6 H, Mg shares faces with 2 Eu, edges with 3 Eu, and corners with 2 Eu and 4 Mg (Mg–H–Mg 131 to 161°).", "Learned potentials relaxed some other structures of this formula and put them higher, and DFT didn't calculate them, so one may still be lower. The nearest is in space group Cmcm, and is estimated to lie about 25 meV per atom higher.", "The relaxed crystal is itself among the listed phases, one from the Materials Project, and the Materials Project or the COD lists a sample in its space group.", "The band gap is indirect, from a point near k = (0, 0.67, 0) to a point near k = (0.32, 0, 0). Both edges of the gap belong to the majority spin. The least direct gap within one spin lies at a point near k = (0.32, 0, 0). r²SCAN puts europium's filled 4f states too high, so the real gap may be much wider than r²SCAN's. Here k is in the reciprocal axes of the conventional cell."]}, "run_times": {"relaxation_and_ground_state": ["r²SCAN single point, 5 runs (12 atoms, spin-polarised): from 9 s (144 k-points, light settings) to 13 s (160 k-points, light settings) on 4 vCPUs (AMD EPYC), summing to 56 s.", "r²SCAN single point, 12 runs (spin-polarised): from 7 s (24 atoms, 72 k-points, light settings) to 60 s (48 atoms, 80 k-points) on 16 vCPUs (AMD EPYC), summing to 3.2 min.", "r²SCAN relaxation (12 atoms, 144 k-points, spin-polarised, 5 steps): 11 s on 16 vCPUs (AMD EPYC).", "r²SCAN single point with band energies, 2 runs (12 atoms, 320 k-points, spin-polarised): 12 s (bands at 15 k-points) and 16 s (bands at 155 k-points) on 16 vCPUs (AMD EPYC).", "Together these used 66 vCPU-minutes."]}}